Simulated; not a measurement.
{"formula": "Ba4Si3Br2", "space_group": "P2_1/c", "property": "orbital make-up of the electronic states", "method": {"name": "r²SCAN+rVV10, with Löwdin's projections of the states", "program": "our DFT code", "known_error": "In our tests on 61 crystals, our DFT code and VASP agreed within 0.05 eV on a centre and 1 point on a share nine times in ten, but another choice of orbitals often changes a share by 10 to 60% of itself, and typically moves a centre by 0.1 eV, or by 0.3 for an early metal's d and 0.7 for a metal's p."}, "notes": ["Our DFT code projects the states on free atoms' orbitals, made orthogonal by Löwdin's method, and our own script averages over energy, so counts and shares are approximate.", "A shell's centre is the mean energy of the middle 80% of its filled states, over all its element's atoms, and its marks are the means around their 10% and 90% points. Its count includes its share of the bonds, so a formally empty shell has one too.", "Energies are from the valence-band top, and states are counted down to −17 eV. A shell may have gaps between its marks, so its centre is a mean and needn't be a level. Weight in a distant band can pull a mark far out, and the centre too.", "The shares of the highest filled and the lowest empty state are means over any states that are degenerate with them. Those within 0.3 eV can differ, since a flatter band nearby can outweigh that state.", "The rest of the states lies in shells that aren't named, such as most elements' outer s, or in no orbital, as between the atoms. Most metals' empty p shells aren't projected on, so their neighbours' counts and shares take in part of that weight.", "The empty d shell of Ba is projected on for the shares, and not for the counts.", "The d shell of Ba is wide enough to take in part of the neighbours' states, so its weight in the filled states can be too high.", "These states are calculated without spin–orbit coupling, which would split Ba 5p and Br 4p."], "caution": "The crystal's structure or ground state is in some doubt; see the notes after the results.", "structure": {"cell": {"a": 15.03, "b": 8.83, "c": 8.817, "beta": 101.93}, "sites": [["Ba", "4e", 0.044, 0.2114, 0.0215], ["Ba", "4e", 0.1478, 0.558, 0.8734], ["Ba", "4e", 0.332, 0.6634, 0.2654], ["Ba", "4e", 0.3504, 0.1768, 0.1195], ["Si", "4e", 0.0884, 0.5631, 0.2409], ["Si", "4e", 0.1868, 0.5678, 0.4933], ["Si", "4e", 0.1999, 0.1321, 0.8042], ["Br", "4e", 0.3676, 0.9939, 0.4488], ["Br", "4e", 0.4925, 0.6394, 0.6335]], "relaxed_in": "r²SCAN+rVV10", "starting_structure": "a measured one from the Crystallography Open Database"}, "values": {"filled_shells": {"Ba 5p": {"electrons_per_atom": 5.9, "centre_eV": -14.08, "lower_mark_eV": -14.5, "upper_mark_eV": -13.4}, "Si 3p": {"electrons_per_atom": 3.6, "centre_eV": -2.01, "lower_mark_eV": -6.8, "upper_mark_eV": -0.3}, "Br 4p": {"electrons_per_atom": 5.8, "centre_eV": -4.92, "lower_mark_eV": -5.7, "upper_mark_eV": -4.1}}, "shares_within_0.3_eV_of_the_valence_band_top_percent": {"Si 3p": 52, "Ba 5d": 40, "Br 4p": 1, "the rest": 7}, "shares_within_0.3_eV_of_the_conduction_band_bottom_percent": {"Ba 5d": 66, "Si 3p": 27, "Br 4p": 1, "the rest": 6}, "shares_of_the_highest_filled_state_percent": {"Si 3p": 57, "Ba 5d": 36, "Br 4p": 1, "the rest": 6}, "shares_of_the_lowest_empty_state_percent": {"Ba 5d": 68, "Si 3p": 25, "Br 4p": 1, "the rest": 7}}, "ground_state": {"method": "r²SCAN+rVV10", "program": "our DFT code", "energy_above_hull_meV_per_atom": 0, "magnetic_order": "none"}, "notes_on_the_results": {"notes": ["The highest energy at which Ba 5p holds most of the states is −13.41 eV, and the next band begins 3.40 eV above that.", "The remaining notes are on the crystal's structure and ground state.", "In r²SCAN+rVV10, a gap as narrow as this crystal's is often half the real one, or less."]}, "run_times": {"this_property": ["Our DFT code, r²SCAN+rVV10 single point with density of states, 2 runs (36 atoms, 48 k-points, 196-point k-mesh for the density of states): 2.9 to 3.5 min each on 16 vCPUs (AMD EPYC).", "Of these, the runs added for the analysis of the shells (methods run: r²SCAN+rVV10) used 56 vCPU-minutes.", "Of these, the runs added for the analysis of the band edges (methods run: r²SCAN+rVV10) used 47 vCPU-minutes.", "A calculation may also rest on runs that weren't added for it."]}}